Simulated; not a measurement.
{"film": "borophosphosilicate glass with three B and two P to 14 Si", "guest": "Mg", "method": "Plane-wave PAW DFT in our DFT code, at Γ, in fixed periodic cells with one added atom of the guest. Many starts were proposed by a learned potential, and r²SCAN found every structure here, with a cutoff of 330 eV, coarse grids and a held total spin. Energies are single points at those structures, with a free spin and the program's search for lower electronic states, in r²SCAN, r²SCAN+rVV10 and PBEsol at 570 eV, and in HSE06 and DD-PBE0 at 510 eV. (The cutoffs are smooth, and the program's warnings quote their upper ends, 10% higher.) Another method may prefer another site, spin or path than r²SCAN's. DD-PBE0 is PBE0 with 1/ε∞ of exact exchange, here 0.46. A full shell with a wide gap was tested for a magnetic state only in r²SCAN. There is no spin–orbit coupling, and no thermal or zero-point term. A cell's highest filled and lowest empty Kohn–Sham levels are given where they lie at the guest, shifted for its images, which can put them outside the gap.", "cells": "The film is modelled by 5 periodic cells, with no surface, which were chosen from 12 for a low energy and a wide gap. Each was built from chosen groups, with no dangling bond, by Wooten, Winer and Weaire's bond switching on our own rough springs, at a chosen 2.18 g/cm³, so its chemistry is assumed, and a deposited film has more defects. The learned potential PET-MAD-S 1.6 then relaxed each, with or without a brief anneal, and kept whichever of 40 or more local disturbances lowered it, and r²SCAN+rVV10 relaxed it to zero stress. This record uses 2 of them.", "check_against_measurements": "We found no measured energy of solution or charge level to check these against. Ten ions' bonds in silica, two silicate glasses and As₂Se₃ were a mean of 3.7% from those in X-ray absorption, and mostly too long, which missed our mark of 3%. The measured ions have compensating charges nearby, which these lack, and six are in a glass of another composition.", "known_errors": "Cells scatter by a median 0.14 eV, and in 10 trials another seed's first search moved the stablest energy by a mean of 0.15 eV (each about 6% of a typical one), and at worst by 0.65 eV. In cells four times as large, 9 energies at charge +1 moved by a mean of 0.02 eV (about 1%), 16 at +2 by 0.10 eV (2%), and 10 at higher charges by 0.25 eV (5%), and at worst by 0.53 eV. About a tenth of charged sites have a potential that is centred away from the guest, and can be further off. VASP's r²SCAN, at the same structures, differed from 21 energies of solution by a mean of 0.04 eV (1.5%). A search twice as hard found a site over 0.1 eV lower for 16 of 81 charges, and ended that much higher for 3. Real films have rarer and deeper sites, and other defects, than a few small cells do, and their density may differ.", "film_alone": {"atoms_in_a_cell": {"Si": 28, "B": 6, "P": 4, "O": 75}, "density_g_per_cm3": 2.26, "r²SCAN_permittivity_at_Γ_as_a_median_of_three_cells": {"static": 3.95, "optical": 2.19}, "gap_at_Γ_eV": {"r²SCAN": 5.89, "r²SCAN+rVV10": 5.76, "PBEsol": 5.25, "HSE06": 7.01, "DD-PBE0": 9.91}}, "definitions": "An energy of solution is that of moving one atom from its own crystal (hcp Mg, relaxed in each semilocal method on a dense mesh), or from the vacuum, to the lowest site found in a cell. Any electrons go to or from the middle of that method's gap. A real contact sets another Fermi level, and each eV higher adds the charge × 1 eV, so a negative energy needn't mean that the metal dissolves. A charge is the whole cell's, and needn't be the guest's oxidation state. Its images are corrected by Kumagai and Oba's scheme. Charges from 0 to +2 were tried. A learned potential relaxed over 100 starts in a cell, in its voids and its bonds, and at each charge r²SCAN relaxed the lowest few and some others. The guest replaces no atom, so a slow reaction with the film could end lower. A charge has values only if r²SCAN leaves no loose electron, hole or spin in the film in at least half of the cells, though the film's own bonds may take up or give a pair of electrons. A level under 0 or over the gap lies in a band. Two of the film's atoms count as bonded up to 0.33 Å over their covalent radii's sum, unless both are Si, Ge, B or P and they share two or more N, O or C neighbours. A bond is listed as broken or made only if their distance also changes by over 0.5 Å, and a metal's contacts with metals, Si or Ge aren't listed.", "stablest_charge_at_mid-gap": {"r²SCAN": "0", "r²SCAN+rVV10": "0", "PBEsol": "0", "HSE06": "+2", "DD-PBE0": "+2"}, "its_mean_energy_of_solution_eV": {"from_its_crystal": {"r²SCAN": -1.77, "r²SCAN+rVV10": -1.9, "PBEsol": -1.66}, "from_the_free_atom": {"r²SCAN": -3.48, "r²SCAN+rVV10": -3.72, "PBEsol": -3.37, "HSE06": -3.19, "DD-PBE0": -4.11}}, "mean_charge_levels_over_the_valence_edge_eV": {"r²SCAN": {"+2/0": 2.69}, "r²SCAN+rVV10": {"+2/0": 2.66}, "PBEsol": {"+2/0": 2.33}, "HSE06": {"+2/0": 3.6}, "DD-PBE0": {"+2/0": 5.47}}, "methods_agree_on": {"the_stablest_charge": false, "the_sign_from_its_crystal": true, "the_sign_from_the_free_atom": true}, "by_charge": {"0": {"mean_from_its_crystal_eV": {"r²SCAN": -1.77, "r²SCAN+rVV10": -1.9, "PBEsol": -1.66}, "mean_from_the_free_atom_eV": {"r²SCAN": -3.48, "r²SCAN+rVV10": -3.72, "PBEsol": -3.37, "HSE06": -2.99, "DD-PBE0": -3.07}, "r²SCAN_lowest_sites": {"cell 1": {"from_its_crystal_eV": -1.9, "film's_bonds_changed": {"broken": {"P–O": 1}, "made": {"B–O": 2}}, "neighbours_Å": "O 1.91, O 1.92, O 2.15, O 2.18, O 2.40", "guest's_Bader_charge_e": 1.79, "cell's_moment_μB": 0, "atoms_within_3.6_Å_of_the_guest_xyz": "O 0.06 -1.32 1.37; O -0.62 1.60 -0.85; O 0.04 -1.11 -1.84; O 2.03 -0.56 -0.55; O -2.07 -1.09 -0.52; Si 1.65 -1.27 -1.98; Si -1.57 -1.27 -2.07; P 0.00 -2.82 1.31; O 2.71 1.58 0.64; Si 3.33 0.18 0.14; P -1.19 2.73 -1.67; Si -2.68 -2.25 0.50; O 1.05 -3.38 0.37; O -2.01 -0.03 -2.97"}, "cell 2": {"from_its_crystal_eV": -1.65, "film's_bonds_changed": {"broken": {"Si–O": 3, "P–O": 1}, "made": {"Si–O": 3}}, "neighbours_Å": "O 1.86, O 2.01, O 2.09, O 2.15, O 2.23", "guest's_Bader_charge_e": 1.77, "cell's_moment_μB": 0, "highest_filled_level": {"over_the_film's_valence_edge_eV": 0.22, "share_on_the_guest": 0.01}, "atoms_within_3.6_Å_of_the_guest_xyz": "O -0.99 -1.56 0.19; O 0.27 0.52 -1.92; O -0.72 0.41 1.92; O -0.03 2.15 -0.12; O 2.01 -0.79 0.55; P 0.28 1.99 -1.58; O -2.70 0.89 0.16; Si -2.30 0.90 1.73; Si 1.92 -1.81 1.86; Si -1.30 -3.02 -0.23; O 0.99 -1.09 2.97; Si 3.12 -0.94 -0.70; P 0.08 0.18 3.36; O 3.00 0.28 -1.71; O 1.15 1.35 3.12"}}}, "+1": {"mean_from_its_crystal_eV": {"r²SCAN": -0.45, "r²SCAN+rVV10": -0.6, "PBEsol": -0.19}, "mean_from_the_free_atom_eV": {"r²SCAN": -2.16, "r²SCAN+rVV10": -2.41, "PBEsol": -1.91, "HSE06": -1.94, "DD-PBE0": -2.4}, "r²SCAN_lowest_sites": {"cell 1": {"from_its_crystal_eV": -0.58, "charge_correction_in_that_eV": 0.53, "film's_bonds_changed": {"broken": {"P–O": 1}, "made": {"B–O": 2}}, "neighbours_Å": "O 1.91, O 1.92, O 2.17, O 2.19, O 2.36", "guest's_Bader_charge_e": 1.8, "cell's_moment_μB": 1.0, "atoms_within_3.6_Å_of_the_guest_xyz": "O 0.10 -1.33 1.37; O -0.60 1.60 -0.87; O 0.06 -1.11 -1.86; O 2.04 -0.54 -0.56; O -2.03 -1.09 -0.52; Si 1.67 -1.25 -1.99; Si -1.55 -1.27 -2.07; P 0.05 -2.83 1.30; O 2.74 1.59 0.66; Si 3.34 0.18 0.16; P -1.15 2.73 -1.69; Si -2.63 -2.25 0.50; O 1.10 -3.38 0.36; O -2.00 -0.03 -2.98"}, "cell 2": {"from_its_crystal_eV": -0.32, "charge_correction_in_that_eV": 0.45, "film's_bonds_changed": {"broken": {"P–O": 1}}, "neighbours_Å": "O 1.86, O 1.92, O 1.94", "guest's_Bader_charge_e": 1.79, "cell's_moment_μB": 1.0, "guest's_Hirshfeld_moment_μB": 0.01, "highest_filled_level": {"over_the_film's_valence_edge_eV": -0.36, "share_on_the_guest": 0.02}, "lowest_empty_level": {"over_the_film's_valence_edge_eV": 2.34, "share_on_the_guest": 0.03}, "atoms_within_3.6_Å_of_the_guest_xyz": "O 1.63 0.39 -0.81; O -0.63 -1.40 -1.15; O -0.63 1.83 0.00; P -0.22 2.86 -1.02; P 0.11 -2.14 -2.22; O -2.41 -1.22 1.58; Si 2.34 -0.18 -2.08; O 1.52 -1.60 -2.52; O -0.66 2.50 -2.48; O 1.30 3.15 -1.12"}}}, "+2": {"mean_from_its_crystal_eV": {"r²SCAN": -1.26, "r²SCAN+rVV10": -1.46, "PBEsol": -1.07}, "mean_from_the_free_atom_eV": {"r²SCAN": -2.97, "r²SCAN+rVV10": -3.27, "PBEsol": -2.78, "HSE06": -3.19, "DD-PBE0": -4.11}, "r²SCAN_lowest_sites": {"cell 1": {"from_its_crystal_eV": -1.43, "charge_correction_in_that_eV": 1.63, "film's_bonds_changed": "none", "neighbours_Å": "O 1.94, O 1.94, O 2.23, O 2.25, O 2.31", "guest's_Bader_charge_e": 1.8, "cell's_moment_μB": 0, "atoms_within_3.6_Å_of_the_guest_xyz": "O -1.04 1.44 -0.78; O -0.22 -1.37 1.36; O -0.36 -1.47 -1.64; O 1.83 -1.12 -0.70; O 1.98 1.15 0.35; O -2.61 -1.22 -0.40; Si 2.94 -0.16 -0.01; Si 1.19 -1.81 -2.03; Si -1.99 -1.49 -1.87; P -0.42 -2.85 1.47; P -1.64 2.55 -1.59"}, "cell 2": {"from_its_crystal_eV": -1.09, "charge_correction_in_that_eV": 1.68, "film's_bonds_changed": "none", "neighbours_Å": "O 1.87, O 1.97, O 2.11, O 2.19, O 2.38", "guest's_Bader_charge_e": 1.79, "cell's_moment_μB": 0, "atoms_within_3.6_Å_of_the_guest_xyz": "O 0.82 -1.24 -1.14; O 1.08 1.64 0.13; O -2.01 0.52 0.39; O -0.78 -1.13 1.71; O -1.07 1.22 -1.75; Si -1.99 0.01 1.94; Si -2.23 1.71 -0.71; P 2.03 1.99 -0.97; O -2.00 -2.55 0.01; Si -1.19 -2.72 1.39; O 2.98 0.78 -1.15; P 1.59 -2.06 -2.11; Si -0.10 1.65 -3.01; O -1.51 1.20 2.87; O 1.25 2.31 -2.30"}}}}, "doubts": ["Some of these results are doubtful; see the notes after them."], "notes_on_the_results": {"doubts": ["No lower charge than the stablest was tried.", "At charge +1 in cell 1, in PBEsol, a hole lies in the film, or in a new bond between its anions.", "At charge +1 in cell 1, in r²SCAN, r²SCAN+rVV10, HSE06 and DD-PBE0, much of the spin lies in the film, away from the guest.", "At charge +1 in cell 2, the program questions the state or energy in r²SCAN, r²SCAN+rVV10 and PBEsol (unconfirmed_state)."]}, "run_times": ["the guest's starting places, by geometry alone, 2 runs: 32 to 44 s each on 4 vCPUs (Intel Xeon).", "relaxations with a learned potential, and not DFT, 12 runs (114 atoms): 6 to 31 s each on one shared H100.", "relaxations at each charge, in r²SCAN at the searches' cutoff, in our DFT code, 2 runs (114 atoms): 2,515 to 4,117 s each on 8 vCPUs (Intel Xeon).", "single points in r²SCAN, then r²SCAN+rVV10, then PBEsol, with the search for lower states, in our DFT code, 8 runs (113 to 114 atoms): 68 to 439 s each on 8 vCPUs (AMD EPYC, AMD EPYC 9755, Intel Xeon).", "single points in HSE06, then DD-PBE0, with the search for lower states, in our DFT code, 2 runs (113 atoms): 15 to 17 s each on one H200.", "relaxations at each charge, in r²SCAN at the searches' cutoff, in our DFT code, 2 runs (114 atoms): 172 to 281 s each on 4 vCPUs (AMD EPYC 9755).", "single points in HSE06, then DD-PBE0, with the search for lower states, in our DFT code, 6 runs (114 atoms): 16 to 50 s each on one H100.", "relaxations of the film with the guest taken out, in r²SCAN at the searches' cutoff, in our DFT code, 2 runs (113 atoms): 286 to 637 s each on 4 vCPUs (AMD EPYC 9755).", "single points in r²SCAN, with the search for lower states, in our DFT code, 2 runs (113 atoms): 137 to 345 s each on 8 vCPUs (AMD EPYC 9755).", "the free atom in r²SCAN, in our DFT code (1 atoms): 39 s on 8 vCPUs (AMD EPYC).", "the free atom in r²SCAN+rVV10, in our DFT code (1 atoms): 51 s on 8 vCPUs (AMD EPYC).", "the free atom in PBEsol, in our DFT code (1 atoms): 7 s on 8 vCPUs (AMD EPYC).", "the free atom in HSE06, in our DFT code (1 atoms): 27 s on 8 vCPUs (AMD EPYC).", "the free atom in DD-PBE0, in our DFT code (1 atoms): 28 s on 8 vCPUs (AMD EPYC).", "the guest's own crystal, relaxed in r²SCAN, in our DFT code (2 atoms): 18 s on 8 vCPUs (AMD EPYC).", "the guest's own crystal, relaxed in r²SCAN+rVV10, in our DFT code (2 atoms): 13 s on 8 vCPUs (AMD EPYC).", "the guest's own crystal, relaxed in PBEsol, in our DFT code (2 atoms): 9 s on 8 vCPUs (AMD EPYC)."]}